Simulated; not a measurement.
{"formula": "FeRh2Pd", "space_group": "P4/mmm", "property": "relaxed structure and formation energy", "method": {"name": "r²SCAN", "program": "dft", "known_error": "On magnetic metals in our tests, it missed measured formation enthalpies by 0.08 eV per atom and volumes by 2% on average. Its competing phases and elements may have used any of our builds. Put on one zero, their energies agreed within 0.13 meV per atom in nine of ten, but about one magnetic run in fifty ended in another state."}, "notes": ["A learned potential took the relaxation's first steps, and DFT finished it. No distortion of lower symmetry was looked for, except any that an order of spins or orbitals brings, so the crystal may be unstable against one.", "The hull is built from a list of measured and predicted phases of these elements, in the same method. Most of those were relaxed by a learned potential and then loosely by DFT, which in a few left the potential's cell as it was.", "In our tests the cohesive energies of 22 transition metals missed by 0.4 eV per atom on average, and a compound carries its elements' errors in proportion.", "The states at the Fermi level are averaged over about 0.1 eV.", "The formation energy is relative to ferromagnetic bcc Fe, fcc Rh and fcc Pd (ferromagnetic in r²SCAN, unlike the real metal; the moments lower that metal by about 10 meV per Pd atom).", "Our list of phases has no other structure of this formula, so none was compared.", "r²SCAN puts the magnetic metals Cr, Fe and Co too low in energy beside many of their compounds, so one that has been made can seem unstable, most of all where that element is among its competing phases. In our tests, the formation energies of CoSb, Co₂P, Zr₂Co, HfCo₂, FeGe, FeSi and Cr₃Si lay about 0.1 to 0.2 eV per atom above measured ones, but those of Pt's alloys with Cr or Fe (CrPt₃, FePt, FePt₃ and Fe₃Pt) lay about as far below.", "r²SCAN can give a metal moments that are too large, or that the real one lacks, and can choose the wrong order."], "caution": "Some of these results are doubtful; see the notes after them.", "structure": {"cell": {"a": 2.749, "c": 7.278}, "sites": [["Fe", "1a", 0, 0, 0], ["Rh", "2h", 0.5, 0.5, 0.2293], ["Pd", "1b", 0, 0, 0.5]], "relaxed_in": "r²SCAN", "before_relaxation": {"source": "a calculated one from the Alexandria database", "space_group": "P4/mmm", "cell": {"a": 2.722, "c": 7.507}, "sites": [["Fe", "1a", 0, 0, 0], ["Rh", "2h", 0.5, 0.5, 0.2309], ["Pd", "1b", 0, 0, 0.5]]}}, "values": {"formation_energy_eV_per_atom": -0.049, "energy_above_hull_meV_per_atom": 89, "cohesive_energy_eV_per_atom": 4.96, "band_gap_eV": 0.0, "states_at_fermi_level_per_eV_per_atom": 1.16, "unenhanced_sommerfeld_coefficient_mJ_per_K2_per_mol_of_atoms": 2.73, "density_g_per_cm3": 11.12, "volume_Å3_per_atom": 13.75, "magnetic_order": "antiferromagnetic", "kind_of_order_is_decided_in_this_method": true, "net_moment_μB_per_formula_unit": 0.0, "dimensions_of_bonding": 3, "is_polar": false, "nearest_neighbours_Å": {"Fe–Rh": 2.56, "Pd–Pd": 2.75}, "neighbours": {"Fe": "8 Rh at 2.56 Å and 4 Fe at 2.75 Å [cuboctahedron]", "Rh": "4 Fe at 2.56 Å, 4 Rh at 2.75 Å and 4 Pd at 2.77 Å [cuboctahedron]", "Pd": "4 Pd at 2.75 Å and 8 Rh at 2.77 Å [cuboctahedron]"}, "shortest_distances_of_other_pairs_Å": {"Fe–Pd": 3.64}, "lowest_mixture_of_other_formulas": [{"formula": "FeRh7", "space_group": "Fm-3m", "share_of_atoms": 0.429, "formation_energy_eV_per_atom": -0.065, "structure_is_from": "Alexandria"}, {"formula": "Fe2Pd7", "space_group": "Fmmm", "share_of_atoms": 0.321, "formation_energy_eV_per_atom": -0.157, "structure_is_by_analogy": true}, {"formula": "FeRh", "space_group": "Pm-3m", "share_of_atoms": 0.25, "formation_energy_eV_per_atom": -0.235, "structure_is_from": "the Materials Project"}], "energy_above_that_mixture_meV_per_atom": 89}, "notes_on_the_results": {"notes": ["A non-collinear magnetic order, of which none was calculated, is likely to be lower.", "In its magnetic order, a distortion shifts atoms by up to 0.03 Å, which is averaged out in the structure that is given."]}, "run_times": {"relaxation_and_ground_state": ["The learned potential PET-OMat, first guess at the structure, which DFT may not use (4 atoms): 10 s on 4 vCPUs (AMD EPYC).", "r²SCAN single point, 19 runs: from 7 s (4 atoms, 576 k-points, light settings) to 43 s (16 atoms, 54 k-points, spin-polarised) on 4 vCPUs (Intel Xeon), summing to 5.2 min.", "r²SCAN single point, 7 runs (spin-polarised): from 10 s (16 atoms, 144 k-points, light settings) to 53 s (16 atoms, 400 k-points) on 16 vCPUs (Intel Xeon), summing to 3.0 min.", "r²SCAN relaxation, 2 runs (4 atoms, spin-polarised): 21 s (648 k-points, 4 steps) and 46 s (726 k-points, 10 steps) on 4 vCPUs (Intel Xeon).", "r²SCAN relaxation, 11 runs (spin-polarised): from 10 s (8 atoms, 360 k-points, 2 steps) to 3.0 min (16 atoms, 400 k-points, 10 steps) on 16 vCPUs (Intel Xeon), summing to 10 min.", "r²SCAN single point with band energies (16 atoms, 400 k-points, bands at 206 k-points, spin-polarised): 76 s on 16 vCPUs (Intel Xeon).", "Together these used 4.3 vCPU-hours."]}}